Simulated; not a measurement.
{"material": "AlN with Mg on 12.5% of the cation sites and Hf on 12.5% of the cation sites, with the dopants in quasi-random arrangement 4, stress-free", "wanted": "its permittivity, stiffness and piezoelectric constants", "series": ["AlN with 6 Mg on cation sites and 6 Hf on cation sites, in a cell of 48 formula units, stress-free: the dopants' arrangement changes", "AlN with n Mg on cation sites and n Hf on cation sites, in a cell of 48 formula units, with the dopants in quasi-random arrangement 4, stress-free: the number n changes"], "method": "Plane-wave PAW DFT in our DFT code, at 0 K, in a neutral periodic cell of 48 formula units, Al36Mg6Hf6N48, with a smooth cutoff centred at 570 eV (510 in HSE06). Structures were searched with the learned potential PET-MAD, and relaxed on the forces of r²SCAN+rVV10. The cations are in one fixed quasi-random arrangement. The cell's a and c are relaxed, and it keeps its hexagonal shape. Values in r²SCAN, PBEsol, LDA and HSE06 are each relaxed again in that functional, on its own lattice. Gaps are between the last filled and the first empty level on four k-points that include Γ, after a search for lower electronic states. Optical permittivities and Born charges are by perturbation theory, on k-points that our DFT code refines. The ions' harmonic response, the stiffness and the Berry phases are by finite differences on the k-point (¼, ¼, ¼), and in HSE06 on those four points.", "definitions": "Permittivities are relative and at fixed strain, stiffnesses are at fixed field, and piezoelectric constants are the proper ones. All are those of one domain, with no part from moving walls, hopping defects or a change of phase. Axis 3 is c, from a cation to the anion that it bonds along c, and the tensors are averaged about it. d33f = e33/C33 and e31f = e31 − e33·C13/C33 are a clamped film's, kt² = e33²/(e33² + ε₀·ε33·C33), and the sound speed is the longitudinal one at open circuit. The effective polar frequency is that at which one vibration with all the Born charges' strength would give the ions' part of the permittivity. The shifts are means along axis 3, for a field or a strain along it, and linearity is tested only there. Coordinations are Hoppe's effective ones.", "known_errors": ["Mean errors of r²SCAN+rVV10 against measurements at room temperature, with marks that were set beforehand: undoped wurtzites' stiffness, 5% on 15 values (mark 10%); undoped wurtzites' piezoelectric constants, 17% on 6 values (mark 20%); undoped wurtzites' static permittivity, 8% on 5 values (mark 15%); AlScN's stiffness, 5% on 14 values (mark 10%) and 8% on 6 changes with doping (mark 50%); AlScN's piezoelectric constants e, 10% on 11 values (mark 20%) and 22% on 2 changes with doping (mark 50%); AlScN's piezoelectric constants d, 13% on 7 values (mark 30%); d33 in wurtzite alloys other than AlScN, 57% on 4 values (mark 30%), which misses; their gain in d33, 37% on 6 changes with doping (mark 50%); AlN alloys' coupling, 36% on 7 values (mark 30%) and 65% on 2 changes with doping (mark 50%), which misses; AlN alloys' sound speed, 6% on 5 values (mark 7%) and 20% on 3 changes with doping (mark 50%); AlN alloys' static permittivity, 19% on 8 values (mark 20%); wurtzites' optical permittivity, 12% on 11 values (mark 10%) and 37% on 5 changes with doping (mark 50%), which misses.", "For AlN and its alloys alone, the sizes were off by these amounts: static permittivity −35 to +15% (9 values); constants e −13 to +24% (14 values); constants d −22 to +28% (9 values); coupling −4 to +94% (7 values); stiffness −16 to +14% (19 values); optical permittivity −6 to −3% (3 values).", "Most alloys' measured values are films' or resonators', and laboratories differ by up to about half, so that error may not all be the method's. Strained films, GaN's piezoelectric constants and hosts other than AlN, GaN and ZnO weren't checked against measurements.", "Against denser k-meshes, in three alloys, the semilocal permittivities, stiffnesses and e33 moved by 0.2% at most, and the shears' e by under 2%.", "In 8 polar cells VASP, along our DFT code's patterns of shifts, differed on average by 12.6% in the ions' part of ε33, 1.2% in e33 and 0.3% in C33.", "In 12 nitride alloys, the standard deviation between two or three quasi-random arrangements was 0 to 8% in e33, 1 to 12% in d33f and 0 to 5% in ε33."], "phases": {"wurtzite": {"static_permittivity_33": {"r²SCAN+rVV10": 10.62, "r²SCAN": 10.61, "PBEsol": 11.33, "LDA": 11.1, "HSE06": 10.64}, "static_permittivity_11": {"r²SCAN+rVV10": 8.6, "r²SCAN": 8.62, "PBEsol": 9.16, "LDA": 8.96, "HSE06": 8.55}, "optical_permittivity_33": {"r²SCAN+rVV10": 4.84, "r²SCAN": 4.81, "PBEsol": 5.3, "LDA": 5.21, "HSE06": 4.69}, "optical_permittivity_11": {"r²SCAN+rVV10": 4.61, "r²SCAN": 4.59, "PBEsol": 5.02, "LDA": 4.95, "HSE06": 4.48}, "e33_C_per_m2": {"r²SCAN+rVV10": 2.0, "r²SCAN": 1.92, "PBEsol": 2.06, "LDA": 2.16, "HSE06": 2.03}, "e31_C_per_m2": {"r²SCAN+rVV10": -0.64, "r²SCAN": -0.61, "PBEsol": -0.66, "LDA": -0.69, "HSE06": -0.63}, "e15_C_per_m2": {"r²SCAN+rVV10": -0.32, "r²SCAN": -0.3, "PBEsol": -0.33, "LDA": -0.35, "HSE06": -0.31}, "d33_pm_per_V": {"r²SCAN+rVV10": 11.2, "r²SCAN": 10.5, "PBEsol": 13.1, "LDA": 13.4, "HSE06": 11.6}, "d31_pm_per_V": {"r²SCAN+rVV10": -4.2, "r²SCAN": -3.9, "PBEsol": -5.0, "LDA": -5.1, "HSE06": -4.3}, "d15_pm_per_V": {"r²SCAN+rVV10": -3.1, "r²SCAN": -2.9, "PBEsol": -3.5, "LDA": -3.6, "HSE06": -3.0}, "d33f_pm_per_V": {"r²SCAN+rVV10": 7.41, "r²SCAN": 7.08, "PBEsol": 8.33, "LDA": 8.44, "HSE06": 7.66}, "e31f_C_per_m2": {"r²SCAN+rVV10": -1.54, "r²SCAN": -1.45, "PBEsol": -1.65, "LDA": -1.76, "HSE06": -1.56}, "thickness_coupling_kt2_percent": {"r²SCAN+rVV10": 13.6, "r²SCAN": 12.7, "PBEsol": 14.6, "LDA": 15.6, "HSE06": 14.2}, "C33_GPa": {"r²SCAN+rVV10": 270, "r²SCAN": 272, "PBEsol": 247, "LDA": 256, "HSE06": 266}, "C11_GPa": {"r²SCAN+rVV10": 334, "r²SCAN": 333, "PBEsol": 311, "LDA": 326, "HSE06": 333}, "C12_GPa": {"r²SCAN+rVV10": 140, "r²SCAN": 137, "PBEsol": 136, "LDA": 144, "HSE06": 140}, "C13_GPa": {"r²SCAN+rVV10": 121, "r²SCAN": 118, "PBEsol": 118, "LDA": 126, "HSE06": 121}, "C44_GPa": {"r²SCAN+rVV10": 103, "r²SCAN": 104, "PBEsol": 94, "LDA": 98, "HSE06": 104}, "sound_speed_along_c_km_per_s": {"r²SCAN+rVV10": 8.39, "r²SCAN": 8.39, "PBEsol": 8.09, "LDA": 8.18, "HSE06": 8.36}, "gap_eV": {"r²SCAN+rVV10": 2.97, "r²SCAN": 2.99, "PBEsol": 2.55, "LDA": 2.51, "HSE06": 3.84}, "lattice_constants_A": {"r²SCAN+rVV10": [3.197, 5.035], "r²SCAN": [3.201, 5.045], "PBEsol": [3.205, 5.039], "LDA": [3.18, 4.995], "HSE06": [3.2, 5.032]}, "what_explains_them_in_r²SCAN+rVV10": {"c_over_a": 1.575, "mean_u": 0.3859, "least_and_most_buckling_of_a_column_A": [0.43, 0.65], "volume_per_cation_site_A3": 22.28, "density_g_per_cm3": 4.441, "by_element": {"Al": {"coordination": 4.0, "bond_A": 1.899, "bader_charge_e": 2.5, "born_charge_11_33_e": [2.58, 2.73], "shift_against_N_pm_per_MV_per_cm": 0.23, "shift_against_N_pm_per_percent_of_strain": 0.94}, "Mg": {"coordination": 4.0, "bond_A": 2.056, "bader_charge_e": 1.69, "born_charge_11_33_e": [1.86, 1.96], "shift_against_N_pm_per_MV_per_cm": 0.27, "shift_against_N_pm_per_percent_of_strain": 1.55}, "Hf": {"coordination": 4.0, "bond_A": 2.038, "bader_charge_e": 2.32, "born_charge_11_33_e": [3.53, 3.91], "shift_against_N_pm_per_MV_per_cm": 0.34, "shift_against_N_pm_per_percent_of_strain": 2.33}, "N": {"coordination": 3.9, "bond_A": 1.926, "bader_charge_e": -2.37, "born_charge_11_33_e": [-2.61, -2.78]}}, "largest_shear_stress_that_the_held_shape_leaves_GPa": 1.0, "effective_polar_frequency_11_33_per_cm": [627, 552], "ions'_part_of_the_permittivity_33": {"linear": 5.78, "between fields of ±1 MV/cm": 5.78}, "with_the_ions_clamped": {"e33_C_per_m2": -0.47, "C33_GPa": 413}, "ions'_part_of_e33_C_per_m2": {"linear": 2.47, "between strains of ±0.5%": 2.47}}}}, "changes": {"from": "AlN with Mg on 12.5% of the cation sites and Hf on 12.5% of the cation sites, stress-free", "the wurtzite phase's static permittivity along c": {"r²SCAN+rVV10": -1.35, "r²SCAN": -1.32, "PBEsol": -1.55, "LDA": -1.6, "HSE06": -1.46, "methods_agree_on_the_sign": "yes"}, "the wurtzite phase's e33, in C/m²": {"r²SCAN+rVV10": -0.43, "r²SCAN": -0.42, "PBEsol": -0.48, "LDA": -0.51, "HSE06": -0.43, "methods_agree_on_the_sign": "yes"}, "the wurtzite phase's d33 with its plane clamped, in pm/V": {"r²SCAN+rVV10": -2.48, "r²SCAN": -2.37, "PBEsol": -3.09, "LDA": -3.17, "HSE06": -2.54, "methods_agree_on_the_sign": "yes"}, "the wurtzite phase's thickness coupling kt², in %": {"r²SCAN+rVV10": -4.9, "r²SCAN": -4.6, "PBEsol": -5.6, "LDA": -6.0, "HSE06": -4.8, "methods_agree_on_the_sign": "yes"}, "the wurtzite phase's C33, in GPa": {"r²SCAN+rVV10": 24, "r²SCAN": 24, "PBEsol": 25, "LDA": 26, "HSE06": 24, "methods_agree_on_the_sign": "yes"}}, "r²SCAN+rVV10_structure_of_the_wurtzite_phase": {"cell_A": [[9.591, 0.0, 0.0], [0.0, 11.075, 0.0], [0.0, 0.0, 10.069]], "fractional_positions": {"Al": "0.0003 0.0024 0.9966; 0.1610 0.2516 0.0020; 0.0074 0.1684 0.2522; 0.1649 0.4187 0.2562; 0.0056 0.0004 0.5037; 0.0062 0.1682 0.7522; 0.1621 0.4159 0.7462; 0.9969 0.4981 0.9996; 0.1599 0.7499 0.0014; 0.0053 0.6605 0.2504; 0.1700 0.9154 0.2545; 0.0032 0.5008 0.4994; 0.1656 0.7484 0.4983; 0.0033 0.6647 0.7489; 0.1618 0.9133 0.7459; 0.3259 0.1677 0.2584; 0.4950 0.4188 0.2607; 0.3284 0.9993 0.5061; 0.4856 0.2559 0.5005; 0.3231 0.1710 0.7487; 0.4985 0.4260 0.7448; 0.5060 0.7492 0.9995; 0.3333 0.6681 0.2531; 0.3276 0.5028 0.5012; 0.4999 0.7447 0.5036; 0.3300 0.6716 0.7444; 0.4978 0.9084 0.7494; 0.6728 0.9966 0.0002; 0.8464 0.2544 0.9995; 0.8403 0.4194 0.2533; 0.8454 0.2557 0.4998; 0.8371 0.4239 0.7509; 0.8358 0.7422 0.9934; 0.8356 0.7412 0.5058; 0.6673 0.6642 0.7502; 0.8415 0.9096 0.7575", "Mg": "0.1637 0.2526 0.4967; 0.4925 0.2566 0.0002; 0.4894 0.9070 0.2512; 0.6714 0.4983 0.0004; 0.6628 0.6574 0.2491; 0.6686 0.5001 0.4929", "Hf": "0.3295 0.9982 0.9936; 0.3305 0.5071 0.9945; 0.6667 0.1809 0.2429; 0.6666 0.9945 0.4964; 0.6676 0.1726 0.7529; 0.8438 0.9073 0.2404", "N": "0.0146 0.0051 0.1857; 0.1665 0.2535 0.1951; 0.9874 0.1555 0.4370; 0.1661 0.4295 0.4404; 0.9985 0.0008 0.6940; 0.1631 0.2518 0.6996; 0.0015 0.1637 0.9417; 0.1563 0.4125 0.9384; 0.0042 0.5000 0.1889; 0.1657 0.7512 0.1930; 0.0008 0.6667 0.4408; 0.1661 0.9158 0.4448; 0.0015 0.5030 0.6897; 0.1642 0.7515 0.6875; 0.0033 0.6625 0.9383; 0.1509 0.9100 0.9350; 0.3206 0.0068 0.1936; 0.4818 0.2550 0.2025; 0.3399 0.1568 0.4446; 0.4822 0.4142 0.4470; 0.3315 0.9989 0.7019; 0.4877 0.2551 0.6922; 0.3184 0.1701 0.9361; 0.4945 0.4220 0.9288; 0.3298 0.5014 0.1990; 0.4870 0.7403 0.1804; 0.3323 0.6689 0.4438; 0.4877 0.9117 0.4574; 0.3272 0.5051 0.6955; 0.4983 0.7476 0.6936; 0.3296 0.6862 0.9328; 0.5139 0.9162 0.9383; 0.6673 0.0011 0.1936; 0.8529 0.2553 0.1869; 0.6653 0.1778 0.4535; 0.8516 0.4112 0.4392; 0.6704 0.9907 0.7006; 0.8449 0.2549 0.6901; 0.6795 0.1632 0.9561; 0.8472 0.4100 0.9360; 0.6665 0.4763 0.2069; 0.8481 0.7373 0.1794; 0.6680 0.6826 0.4516; 0.8485 0.9077 0.4450; 0.6693 0.4991 0.7017; 0.8385 0.7493 0.6964; 0.6689 0.6776 0.9369; 0.8377 0.9152 0.9497"}}, "run_times": ["one phase's search with PET-MAD, and its r²SCAN+rVV10 relaxations in our DFT code, 2 runs (96 atoms): 115 to 352 s each on 8 vCPUs (AMD EPYC, Intel Xeon).", "r²SCAN+rVV10 relaxations and responses to fields and strains, for 1 phase, in our DFT code (96 atoms): 1,595 s on 16 vCPUs (Intel Xeon).", "the phases relaxed again in r²SCAN, in our DFT code, with steps from PET-MAD (96 atoms): 56 s on 8 vCPUs (AMD EPYC).", "r²SCAN relaxations and responses to fields and strains, for 1 phase, in our DFT code (96 atoms): 400 s on 16 vCPUs (AMD EPYC).", "the phases relaxed again in PBEsol, in our DFT code, with steps from PET-MAD (96 atoms): 44 s on 8 vCPUs (AMD EPYC 9755).", "PBEsol relaxations and responses to fields and strains, for 1 phase, in our DFT code (96 atoms): 467 s on 16 vCPUs (Intel Xeon 6975P-C).", "the phases relaxed again in LDA, in our DFT code, with steps from PET-MAD (96 atoms): 55 s on 8 vCPUs (Intel Xeon).", "LDA relaxations and responses to fields and strains, for 1 phase, in our DFT code (96 atoms): 342 s on 16 vCPUs (AMD EPYC).", "HSE06 relaxations and responses to fields and strains, for 1 phase, in our DFT code (96 atoms): 6,783 s on 16 vCPUs (Intel Xeon)."]}